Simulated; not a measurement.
{"formula": "Y4GaS2", "space_group": "Cmcm", "property": "plasma frequency and Fermi velocity", "method": {"name": "r²SCAN", "program": "The DFT code and BoltzTraP2 26.3.1", "known_error": "In our tests on 28 metals, its plasma frequencies missed the measured ones by 13% in the median and were mostly too high, most of all in the magnets Fe and FeSn, at 1.7 and 2.6 times the measured."}, "notes": ["BoltzTraP2 interpolated the bands from 795 irreducible k-points. The sums over the Fermi surface are at 300 K, without spin–orbit coupling. The plasma frequency is Drude's, unscreened. All electrons are taken to have one mean free path λ, which isn't calculated. Correlations that make electrons heavier are left out.", "These are the figures of the magnetic order that is given, and can change much with that order."], "caution": "The crystal's structure or ground state is in some doubt; see the notes after the results.", "values": {"plasma_frequency_eV": 2.38, "rms_fermi_velocity_1e5_m_per_s": 3.02, "resistivity_times_mean_free_path_1e-16_ohm_m2": 28.0, "lowest_plasma_frequency_eV": 1.55, "highest_plasma_frequency_eV": 2.87, "resistivity_times_mean_free_path_along_best_axis_1e-16_ohm_m2": 19.9, "resistivity_times_mean_free_path_along_worst_axis_1e-16_ohm_m2": 58.6, "spin_polarisation_of_current_percent": 10}, "structure": {"cell": {"a": 3.901, "b": 12.951, "c": 13.351}, "sites": [["Y", "4a", 0, 0, 0], ["Y", "4c", 0, 0.4388, 0.25], ["Y", "8f", 0, 0.2716, 0.6207], ["Ga", "4c", 0, 0.1087, 0.25], ["S", "8f", 0, 0.3644, 0.0598]], "relaxed_in": "r²SCAN", "starting_structure": "a calculated one from the Alexandria database"}, "ground_state": {"method": "r²SCAN", "program": "dft", "energy_above_hull_meV_per_atom": 2, "magnetic_order": "ferromagnetic", "kind_of_order_is_decided_in_this_method": false}, "notes_on_the_results": {"notes": ["The plasma frequency is 2.87 eV along a, 2.51 along b and 1.55 along c, with a root mean square of 2.38.", "The resistivity times λ is 19.9 × 10⁻¹⁶ Ω m² along a, 25.1 along b and 58.6 along c, with a harmonic mean of 28.0.", "The mean plasma frequency is 1.76 eV for the majority spin and 1.60 eV for the minority spin, which add in squares. In these sums the two spins have 0.29 and 0.28 states per eV and atom, with root-mean-square velocities of 3.13 and 2.91 × 10⁵ m/s. With one relaxation time, the current's spin polarisation is 10%, in favour of the majority spin.", "The remaining notes are on the crystal's structure and ground state.", "DFT often gives a metal weak moments that the real one lacks, so this one's may not be real."]}, "run_times": {"this_property": ["r²SCAN single point with band energies, 7 runs (14 atoms, 324 k-points, spin-polarised): from 40 s (bands at 54 k-points) to 1.7 min (bands at 795 k-points) on 16 vCPUs (AMD EPYC), summing to 8.4 min.", "BoltzTraP2, band interpolation and Boltzmann transport, 4 runs (14 atoms): from 4 s (16 bands, 54 irreducible k-points) to 7 s (17 bands, 795 irreducible k-points) on 4 vCPUs (AMD EPYC), summing to 20 s.", "Together these used 2.3 vCPU-hours."]}}